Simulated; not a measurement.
{"formula": "Ca4GeN4", "space_group": "P2_1/c", "property": "point defect", "of": {"defect": "C on N's site", "site": ["N", "4e", 0.4036, 0.5188, 0.6096]}, "method": {"name": "r²SCAN supercell at one k-point, searched from several starting structures in PBEsol, corrected for its size, and set against HSE06's band edges", "program": "VASP 6.6.1, with our DFT code for the band edges and the permittivity, and pydefect 0.10.1 for the correction", "known_error": "Twenty-four acceptors' levels were 0.26 eV from measured ones on average, and mostly too deep; formation energies were 0.5 eV off for Schottky and Frenkel pairs, nearly all in halides, and a like calculation of neutral oxygen vacancies was 0.8 eV off."}, "notes": ["The remaining notes are on the crystal's structure and ground state.", "The gap in r²SCAN is typically 20 to 30% too narrow, by our tests."], "caution": "Some of these results are doubtful; see the notes after them.", "values": {"host_band_gap_eV": 2.46, "stable_charges": [3, 2, 1, -1], "further_charges_may_be_stable": true, "transition_levels": [{"charges": "+3/+2", "above_valence_band_eV": 0.89, "below_conduction_band_eV": 1.57}, {"charges": "+2/+1", "above_valence_band_eV": 1.46, "below_conduction_band_eV": 0.99}, {"charges": "+1/-1", "above_valence_band_eV": 1.71, "below_conduction_band_eV": 0.75}], "formation_energy_with_fermi_level_at_valence_band_top_eV": {"+3": -0.87, "+2": 0.01, "+1": 1.48, "0": 3.24, "-1": 4.89}, "formation_energy_with_fermi_level_in_mid_gap_eV": 2.47, "growth_for_these_energies": {"favours_the_defect": "most", "chemical_potentials_from_elements_at_0_K_eV": {"C": -1.0, "N": -1.28}, "in_equilibrium_with": ["solid Ca₃GeN₃ from OQMD", "solid Ca₄(CN₂)N₂ from the Materials Project", "solid Ca₇Ge₃N₂ from Alexandria"]}, "unpaired_electrons": {"+3": 0, "+2": 1, "+1": 0, "-1": 0}, "capture_of_a_carrier": {"charge_before": -1, "captures": "hole", "zero_phonon_line_eV": 1.64, "relaxation_energy_eV": 0.48, "mean_phonon_energy_meV": null, "huang_rhys_factor": null, "classical_barrier_to_nonradiative_capture_eV": null, "emission_peak_if_radiative_eV": 1.16, "emission_width_at_300_K_eV": 0.44}}, "structure": {"cell": {"a": 9.232, "b": 6.027, "c": 11.107, "beta": 116.35}, "sites": [["Ca", "4e", 0.0476, 0.0766, 0.3793], ["Ca", "4e", 0.155, 0.0837, 0.1547], ["Ca", "4e", 0.3533, 0.656, 0.2303], ["Ca", "4e", 0.4222, 0.2443, 0.4557], ["Ge", "4e", 0.2304, 0.6405, 0.4473], ["N", "4e", 0.0884, 0.7466, 0.5144], ["N", "4e", 0.1643, 0.0846, 0.8135], ["N", "4e", 0.3024, 0.612, 0.8839], ["N", "4e", 0.4036, 0.5188, 0.6096]], "relaxed_in": "r²SCAN", "starting_structure": "a measured one from the Crystallography Open Database"}, "ground_state": {"method": "r²SCAN", "program": "our DFT code", "energy_above_hull_meV_per_atom": 0, "magnetic_order": "none"}, "notes_on_the_results": {"notes": ["Charges from +3 to −1 were calculated, in a supercell of 72 atoms whose images lie 11.0 Å apart. There, at one mean-value k-point, away from Γ, VASP relaxed 19 defect structures with PBEsol, and then, with r²SCAN, the best at each charge that the defect held. A relaxation stops, often at its first step in the second functional, once it is predicted to gain under 4 meV more in the first or 8 meV in the second, and that gain is counted. One that runs out of steps may have up to 50 meV left. The size correction (after Kumagai and Oba) uses a static permittivity of 13.9 to 17.0 by axis. Of three sites it is on the one that is lowest at a charge of −1, by 0.11 and 0.36 eV in PBEsol. Its other charges were started only there, and on another site its levels may differ. Of the four sites that N has, only three were calculated.", "Aligned by the mean electrostatic potential, HSE06's valence-band top lies 0.52 eV below r²SCAN's, and its conduction-band bottom 0.10 eV above r²SCAN's, whose gap is 1.84 eV with the supercell's settings. Unless it is said below, a deep level stays put while those edges move, so its depth changes by that edge's shift.", "The level (+1/−1) takes more than one electron at once, but there the charge 0 lies 0.06 eV higher, so near that a negative U isn't shown.", "At a charge of −1, it has 1 Ge at 1.98 Å and 5 Ca at 2.38 to 2.61 Å, where N had 1 Ge at 1.95 Å and 5 Ca at 2.40 to 2.63 Å. At a charge of +1, it has 1 N at 1.29 Å and 5 Ca at 2.56 to 2.76 Å, where N had 1 Ge at 1.95 Å and 5 Ca at 2.40 to 2.63 Å (of which 1 Ge is now 2.15 Å away), and one N atom has moved 3.6 Å off its site. At a charge of +2, with one unpaired electron and 61% of the atoms' spin on one N, one C and one Ge, it has 1 N at 1.24 Å and 2 Ca at 2.68 to 2.76 Å, where N had 1 Ge at 1.95 Å and 5 Ca at 2.40 to 2.63 Å (of which 3 Ca are now 2.63 to 2.72 Å away and 1 Ge is now 2.26 Å away), and one N atom has moved 3.6 Å off its site. At a charge of +3, it has 1 N at 1.20 Å and 2 Ca at 2.68 to 2.73 Å, where N had 1 Ge at 1.95 Å and 5 Ca at 2.40 to 2.63 Å (of which 3 Ca are now 2.64 to 2.90 Å away and 1 Ge is now 2.58 Å away), and lies 0.4 Å off the site, and one N atom has moved 3.6 Å off its site.", "At a charge of −1 the defect can capture a hole from the valence-band top, which frees 1.64 eV. The atoms then rearrange, by 14.4 amu^½ Å in mass-weighted distance, and give 0.48 eV to phonons, so the emission peaks at 1.16 eV. Of that relaxation, 0.23 eV is the correction for the cell's size, mostly for the ions' polarisation beyond it. The motion and its forces are only those within the cell. An atom moves by 1.5 Å or more, so that distance is too long if a like site lies nearer. By the forces that set off that motion, the phonons' mean energy is 59 meV, and so the Huang–Rhys factor is 8.2. That makes the band 0.40 eV wide at half its height in the cold, and 0.44 eV at 300 K. The two states' parabolas cross 0.70 eV up, which is the classical barrier to capture without light. Any error in HSE06's gap passes into these energies. This capture is at the level (0/−1), 1.64 eV above the valence-band top and 0.81 eV below the conduction-band bottom. That isn't among the levels above, since the state at a charge of 0 misses being stable by 0.06 eV where it comes nearest. In that state, with one unpaired electron and 66% of the atoms' spin on one C and one N, it has 1 N at 1.36 Å and 5 Ca at 2.50 to 2.66 Å, where N had 1 Ge at 1.95 Å and 5 Ca at 2.40 to 2.63 Å (of which 1 Ge is now 2.15 Å away), and one N atom has moved 3.6 Å off its site. One pair of parabolas doesn't describe so long a move, so the phonons' energy, the Huang–Rhys factor and the barrier can't be trusted. The hole is taken from its band's edge, though by this method it first traps itself in this crystal, by 0.27 eV, which would lower the zero-phonon line by as much. In our tests in GaN, this method's emission peaks were 0.15 to 0.9 eV too low.", "Not every starting structure settled in the search for a distortion that traps an electron at a charge of +1, so a lower state at a charge of 0 may have been missed.", "These further numbers aren't settled. At a charge of 0 the search for a trapped electron found one that is bound by 0.84 eV, but its level reached the gap's other edge, where this method can't follow it. The distortion that traps the electron costs 0.27 eV, so that its light would peak at 1.35 eV.", "N₂ is taken as no richer than at 1000 K and 1 bar, and all else is at 0 K. With the Fermi level less than 0.29 eV above the valence-band top its energy is below zero, so it would form until it had pushed the Fermi level back.", "Only the nearest neighbours are listed, so longer bonds may be left out. HSE06 often makes so wide a gap too narrow, by a few tenths of an eV or, in the widest, by over 2 eV, so levels may lie further from one edge or both than is given, and one just inside the true gap may be missed. The edges' error also passes into the formation energies of charged states, and of those with a shallow or localised carrier."]}, "run_times": {"this_property": ["Our DFT code, r²SCAN single point (36 atoms, 16 k-points): 25 s on 4 vCPUs (Intel Xeon 6975P-C).", "Our DFT code, HSE06 single point (36 atoms, 16 k-points): 2.5 min on 32 vCPUs (Intel Xeon).", "Our DFT code, r²SCAN single point with band energies (36 atoms, 50 k-points, bands at 4 k-points): 47 s on 4 vCPUs (Intel Xeon 6975P-C).", "Our DFT code, r²SCAN DFPT Γ-point phonons, permittivity and Born charges with their ground state (36 atoms, 36 k-points, further k-points of its own for the field's response): 10 s on one H100 GPU.", "pydefect, finite-size charge corrections, 30 runs: 2 to 3 s each on 4 vCPUs (AMD EPYC), summing to 73 s.", "Its runs, timed or not, include those on the perfect crystal, and any on an element, but not those behind its hull of competing phases."]}}